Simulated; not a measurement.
{"material": "A free film of polar orthorhombic (Pca2₁) HfO2 with (101) faces, 10 layers of cations thick, at its crystal's own lattice, bare", "series": ["A free film of polar orthorhombic (Pca2₁) HfO2 with (101) faces, at its crystal's own lattice, bare. What changes is the thickness.", "A free film of HfO2 with faces that come from the fluorite cube's {110}, 10 layers of cations thick, at its crystal's own lattice, bare. What changes is the phase and its face.", "A free film of a compound in the phase polar orthorhombic (Pca2₁) with (101) faces, 10 layers of cations thick, at its crystal's own lattice, bare. What changes is the compound."], "method": "Plane-wave PAW DFT in VASP 6.6.1, with static nuclei and a 600 eV cutoff, on a neutral periodic film of Hf20O40 with 14 Å of vacuum and a dipole correction. It was cut from the crystal's r²SCAN+rVV10 structure (indexed on a cell of 5.225, 5.015 and 5.038 Å at 90.0°, 90.0° and 90.0°), with a face of 5.015 × 7.258 Å at 90.0°. Energies are on a 2×1 k-mesh that is shifted off Γ. Levels are on a 2×2 one with Γ, which can miss a band's edge, and so are HSE06's energies, as differences from r²SCAN+rVV10's. One-shot HSE06 is HSE06's energy and levels on r²SCAN+rVV10's orbitals, without self-consistency. There is no vibrational energy, substrate or electrode. The learned potential PET-MAD, with an electrostatic term of ours, relaxed 464 arrangements of a face on 1 cut between the layers of cations, with the inside held, and then 22 whole films. It also relaxed 17 starts made from the forms that like films take at another thickness or strain, in a smaller cell or in a like compound. This film comes from such a start. With steps from PET-MAD, r²SCAN+rVV10 relaxed 5 structures, and this is the lowest that keeps the phase. The others ended +0.03, +0.09, -0.12 and -1.56 eV from it. No larger cell was searched, and no other phase unless this film or a like one fell into it. Every atom was free, with no symmetry. The other functionals' values are single points on that structure and on its crystal's. Quantum ESPRESSO's are from its version 7.5, on PseudoDojo's norm-conserving files at 90 Ry. By our own marks, a film keeps its phase if at most a twentieth of its middle layers' bonds break, as few are new, and as vectors they lie within 0.35 Å of the crystal's on average. A bond that moves by over 1.2 Å counts as broken.", "known_errors": ["r²SCAN+rVV10's bare surface energies, as means over Wulff shapes, against 17 measured on oxides, nearly all by calorimetry on powders: 28% off on average (our mark is 25%), and 7 are too large in size; the changes between them are 79% off (mark 50%), and 37 of 49 go the right way. This missed our marks. The measurements disagree too: monoclinic ZrO2 has 3.45 J/m² by its heat of solution (Radha et al., 2009), and 1.93 by that of adsorbing water (Drazin and Castro, 2015).", "r²SCAN+rVV10's shifts of the outer atoms, against 18 from diffraction on TiO2, Al2O3, MgO and ZnO: 64% off on average (our mark is 40%), and 12 are too large in size; 16 of 18 have the right sign. This missed our marks.", "The crystals' ionisation energies in HSE06, one-shot or self-consistent, against 9 from photoemission on oxides and GaN: 7% off on average (our mark is 10%), and 3 are too large in size; the changes between them are 71% off (mark 50%), and 24 of 27 go the right way. This missed our marks.", "A search with twice the effort, from another seed, found a lower form, by over 0.02 J/m², in 0 of 40 bare films that keep their phase. The largest gain was 0.00 J/m², or 0% of their mean surface energy.", "The records give the forms so found, but a film with no such start may have missed as much.", "In PBEsol, Quantum ESPRESSO's energies for each area differ from VASP's by 1.1% on average, in 82 of our bare films.", "On average over the 348 of our bare HfO2 films that had both, one-shot HSE06 differs from self-consistent HSE06 by 0.3% in the energy for each area, +0.05 eV (+0.6%) in the ionisation energy and +0.13 eV (+2.5%) in the gap.", "Another code, our DFT code, with its own PAW files, puts the polar, antipolar and tetragonal crystals' r²SCAN+rVV10 energies over the monoclinic's within 2.1 meV per cation of VASP's, and within 3.5%."], "doubts": ["Some of these results are doubtful; see the notes after them."], "thickness_at_the_crystal's_density_nm": 1.81, "r²SCAN+rVV10_phase": "Of the 81 bonds that its middle has as cut, it has broken 1, and it has made 0 new. As vectors they lie 0.17 Å from the crystal's. The coordination there is 6.5. So it keeps its phase. It is only metastable, as another film that was found lies 1.56 eV a cell (78 meV per cation) lower in r²SCAN+rVV10, at the same lattice. Of the 81 bonds that that one's middle has as cut, it has broken 21, and it has made 8 new. As vectors they lie 0.75 Å from the crystal's. The coordination there is 6.8. So it has left its phase, as it was cut. Of the compound's crystals that we calculated, each turned and strained to fit, the nearest to its middle is polar orthorhombic (Pca2₁), with the atoms a root-mean-square 0.04 Å off, and the next is rhombohedral (R3), at 0.30 Å. So it may be the same phase turned or shifted.", "energies": {"about": "The film's energy over that of its crystal, for the area of its two faces, so it's their mean.", "excess_energy_J_per_m2": {"r²SCAN+rVV10": 2.444, "r²SCAN": 2.165, "PBEsol": 2.04, "LDA": 2.286, "one-shot HSE06": 1.991, "PBEsol in Quantum ESPRESSO": 2.014, "spread_as_percent_of_the_main_value": 19}, "the_compound's_usual_phase": "monoclinic (P2₁/c)", "the_film's_energy_over_that_phase's_crystal_meV_per_cation": {"r²SCAN+rVV10": 600.1, "r²SCAN": 553.5, "PBEsol": 523.3, "LDA": 567.8, "one-shot HSE06": 524.1}, "its_own_crystal's_part_of_that_meV_per_cation": {"r²SCAN+rVV10": 44.8, "r²SCAN": 61.7, "PBEsol": 60.0, "LDA": 48.6, "one-shot HSE06": 71.9}}, "r²SCAN+rVV10_stress": {"about": "The film's stress beyond its crystal's, as the mean of its two faces. It's positive where a face would shrink, and x is along the cell's first axis.", "excess_stress_N_per_m": {"xx": -3.3, "yy": 2.66, "xy": -0.11}}, "r²SCAN+rVV10_polarisation": {"the_crystal's_bound_charge_by_formal_charges": "0.91 e on each face of the cell (40 μC/cm²), positive on the bottom", "cations'_mean_shift_against_the_anions_along_x_y_and_the_normal_A": {"in_the_crystal": [0.0, -0.199, -0.207], "in_the_film's_middle": [-0.005, -0.162, -0.078]}, "about_that_shift": "The film's is the crystal's, plus the mean change in each middle cation's offset from the centre of the 8 anions that are its nearest in the unstrained crystal.", "that_shift_in_the_middle_along_the_crystal's_as_percent_of_it": 59}, "levels_eV": {"the_top's_vacuum_over_the_bottom's": {"r²SCAN+rVV10": 3.37, "r²SCAN": 3.38, "PBEsol": 3.09, "LDA": 3.07}, "about_the_edges": "Against the vacuum beside each face. The film's own edges are its last filled and first empty levels, wherever in the film they lie. The crystal's edges are those of the bulk, placed by the mean potential at the middle layers' cations, so they leave out surface states and confinement.", "the_film's_own_edges": {"r²SCAN+rVV10": {"top": {"ionisation_energy": 6.76, "electron_affinity": 5.26}, "bottom": {"ionisation_energy": 3.39, "electron_affinity": 1.89}, "gap": 1.51}, "one-shot HSE06": {"top": {"ionisation_energy": 7.54, "electron_affinity": 4.98}, "bottom": {"ionisation_energy": 4.17, "electron_affinity": 1.61}, "gap": 2.56}}, "the_crystal's_edges": {"r²SCAN+rVV10": {"top": {"ionisation_energy": 8.42, "electron_affinity": 3.51}, "bottom": {"ionisation_energy": 5.05, "electron_affinity": 0.14}, "gap": 4.91}, "one-shot HSE06": {"top": {"ionisation_energy": 9.18, "electron_affinity": 3.02}, "bottom": {"ionisation_energy": 5.81, "electron_affinity": -0.35}, "gap": 6.15}}}, "r²SCAN+rVV10_structure": {"about": "Coordinations are Hoppe's effective ones, with their weighted bond lengths. An anion's charge is Bader's, with its hydrogens'. A face's anions are those down to 1.2 Å under its outer layer of cations.", "space_group_within_0.05_A": "P1", "its_cut_leaves_two_like_faces": false, "the_crystal": {"coordination": 6.8, "bond_A": 2.131, "bader_charge_e": 2.66, "anions": ["4 O on 3 cations at 2.10 Å, -1.32 e", "4 O on 4 cations at 2.17 Å, -1.34 e"]}, "layers_of_cations_from_the_top": {"coordination": [4.9, 6.1, 6.4, 6.5, 6.5, 6.6, 6.6, 6.7, 6.6, 5.3], "bond_A": [2.063, 2.101, 2.123, 2.116, 2.118, 2.122, 2.12, 2.125, 2.119, 2.061], "bader_charge_e": [2.59, 2.64, 2.67, 2.66, 2.66, 2.66, 2.66, 2.66, 2.64, 2.57]}, "spacings_between_them_A": [1.599, 1.945, 1.87, 1.826, 1.837, 1.849, 1.76, 2.025, 1.359], "their_changes_from_the_crystal's_percent": [-11.8, 7.3, 3.1, 0.7, 1.3, 2.0, -2.9, 11.7, -25.0], "each_face's_anions_and_any_foreign_ones_inside": {"top": ["2 O on 2 cations at 1.98 Å, -1.24 e", "3 O on 3 cations at 2.12 Å, -1.30 e"], "bottom": ["1 O on 2 cations at 2.00 Å, -1.26 e", "3 O on 3 cations at 2.13 Å, -1.32 e"]}, "cell_A": [[5.015, 0.0, 0.0], [0.0, 7.258, 0.0], [0.0, 0.0, 31.5]], "fractional_positions": {"O": "0.8692 0.4601 0.7785; 0.5459 0.9429 0.7559; 0.0369 0.0718 0.7518; 0.4454 0.4792 0.7424; 0.0403 0.7044 0.7137; 0.4561 0.2033 0.6923; 0.9253 0.3300 0.6919; 0.5200 0.7371 0.6874; 0.9588 0.9740 0.6578; 0.5376 0.4679 0.6348; 0.0591 0.5825 0.6298; 0.4994 0.9977 0.6252; 0.0651 0.2311 0.5977; 0.4803 0.7273 0.5766; 0.9532 0.8446 0.5722; 0.5370 0.2597 0.5695; 0.9551 0.4909 0.5378; 0.5396 0.9893 0.5178; 0.0662 0.1060 0.5131; 0.4780 0.5177 0.5119; 0.0633 0.7533 0.4798; 0.4767 0.2506 0.4596; 0.9487 0.3655 0.4547; 0.5409 0.7748 0.4537; 0.9609 0.0109 0.4193; 0.5408 0.5096 0.4013; 0.4764 0.0333 0.3973; 0.0669 0.6245 0.3965; 0.0652 0.2777 0.3642; 0.4676 0.7720 0.3437; 0.5480 0.2851 0.3382; 0.9423 0.8764 0.3375; 0.9923 0.5345 0.2964; 0.5267 0.0278 0.2855; 0.4906 0.5401 0.2854; 0.0476 0.1335 0.2835; 0.9934 0.8107 0.2397; 0.4232 0.2832 0.2281; 0.4740 0.7865 0.2263; 0.9169 0.3966 0.2215", "Hf": "0.7132 0.6855 0.7487; 0.7328 0.2432 0.7471; 0.2507 0.9617 0.7076; 0.2657 0.4847 0.6867; 0.7446 0.2138 0.6387; 0.7405 0.7564 0.6321; 0.2712 0.4783 0.5798; 0.2779 0.0107 0.5722; 0.7472 0.7368 0.5224; 0.7398 0.2705 0.5137; 0.2728 0.9956 0.4635; 0.2741 0.5303 0.4560; 0.7425 0.2547 0.4049; 0.7409 0.7880 0.3971; 0.2838 0.5091 0.3480; 0.2632 0.0480 0.3423; 0.7261 0.7745 0.2873; 0.7267 0.3030 0.2744; 0.2110 0.5573 0.2387; 0.2702 0.0259 0.2368"}}, "notes_on_the_results": {"doubts": ["By formal charges, the crystal's polarisation and any moved ions leave over 11 μC/cm² on each face. So its energy and stress include those of the field and the changed polarisation throughout it, and aren't its faces' own.", "Any faces with which it leaves its phase are passed over, so its faces needn't be those that it has at other thicknesses.", "No barrier towards the lower film was calculated, so this one may only rest on a shoulder on the way there."]}, "run_times": ["a search of the faces with the learned potential PET-MAD, 2 runs (60 atoms): 297 to 324 s each on 16 vCPUs (AMD EPYC, Intel Xeon).", "relaxations with the learned potential PET-MAD, 4 runs (60 atoms): 104 to 165 s each on 8 vCPUs (AMD EPYC, Intel Xeon).", "a film's PBEsol single point in Quantum ESPRESSO (60 atoms): 806 s on 16 vCPUs (AMD EPYC).", "a crystal's PBEsol single point in Quantum ESPRESSO (12 atoms): 67 s on 8 vCPUs (Intel Xeon)."]}